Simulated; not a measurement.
{"formula": "Cs2TlMoF6", "space_group": "Fm-3m", "property": "relaxed structure and formation energy", "method": {"name": "r²SCAN+U (U = 2.7 eV on Mo)", "program": "our DFT code", "known_error": "On oxides and halides with a U in our tests, it missed measured formation enthalpies by 0.03 eV per atom and volumes by 1% on average. Its competing phases and elements may have used any of our builds. Put on one zero, their energies agreed within 0.13 meV per atom in nine of ten, but about one magnetic run in fifty ended in another state."}, "notes": ["A learned potential took the relaxation's first steps, and DFT finished it. No distortion of lower symmetry was looked for, except any that an order of spins or orbitals brings, so the crystal may be unstable against one.", "The values with spin–orbit coupling rest on a further run, with no atom moved and the spins started along c. All the others leave it out. In our tests on six compounds, our DFT code and VASP differed by 0.01 eV per atom on average in the coupling's effect on the formation energy.", "The hull is built from a list of measured and predicted phases of these elements, in the same method. Most of those were relaxed by a learned potential and then loosely by DFT, which in a few left the potential's cell as it was.", "The energies of the metals with a U, and of O₂, F₂ and Cl₂, each have a shift that is fitted to measured formation enthalpies.", "In our tests on fluorides of Cr and Co, the method favoured the metal's higher valence by about 0.2 eV per metal atom, which bears on the energy above the hull.", "The formation energy is relative to bcc Cs, hcp Tl, Mo's fitted energy and F₂'s fitted energy.", "Our list of phases has no other structure of this formula, so none was compared.", "The gap in r²SCAN+U may be too narrow, but a U on Mo or W can also open a gap in a crystal that is really a metal.", "r²SCAN+U can choose the wrong magnetic order, or give one to a crystal that really has none."], "caution": "Some of these results are doubtful; see the notes after them.", "values": {"formation_energy_eV_per_atom": -2.779, "energy_above_hull_meV_per_atom": 0, "band_gap_eV": 4.01, "gap_is_direct": false, "least_direct_gap_eV": 4.05, "density_g_per_cm3": 5.4, "volume_Å3_per_atom": 20.9, "magnetic_order": "ferromagnetic", "kind_of_order_is_decided_in_this_method": false, "net_moment_μB_per_formula_unit": 3.0, "formation_energy_with_spin_orbit_eV_per_atom": -2.759, "band_gap_with_spin_orbit_eV": 3.7, "dimensions_of_bonding": 3, "is_polar": false, "nearest_neighbours_Å": {"Mo–F": 2.07, "Tl–F": 2.65, "Cs–F": 3.34}, "neighbours": {"Cs": "12 F at 3.34 Å [CsF₁₂ cuboctahedron]", "Tl": "6 F at 2.65 Å [TlF₆ octahedron]", "Mo": "6 F at 2.07 Å [MoF₆ octahedron]", "F": "1 Mo at 2.07 Å, 1 Tl at 2.65 Å (Mo–F–Tl 180°) and 4 Cs at 3.34 Å"}, "lowest_mixture_of_other_formulas": [{"formula": "Cs2MoF5", "space_group": "P4/mmm", "share_of_atoms": 0.8, "formation_energy_eV_per_atom": -2.971, "structure_is_from": "Alexandria"}, {"formula": "TlF", "space_group": "Pbcm", "share_of_atoms": 0.2, "formation_energy_eV_per_atom": -1.893, "structure_is_from": "the Materials Project"}], "energy_above_that_mixture_meV_per_atom": -24}, "measured": ["Measured at an unlisted temperature: a = 9.393 Å (Hoppe and Lehr, Zeitschrift für anorganische und allgemeine Chemie 416, 240, 1975; COD 1527538). The relaxed volume is 0.9% larger. In the measured cell, the relaxed fractional coordinates put every atom within 0.02 Å of its measured place.", "Measured: density 5.32 g/cm³ (elpasolite, powder).", "Measured: volume 20.72 Å³/atom (diffraction)."], "structure": {"cell": {"a": 9.421}, "sites": [["Cs", "8c", 0.25, 0.25, 0.25], ["Tl", "4a", 0, 0, 0], ["Mo", "4b", 0.5, 0.5, 0.5], ["F", "24e", 0.2808, 0, 0]], "relaxed_in": "r²SCAN+U (U = 2.7 eV on Mo)", "before_relaxation": {"source": "a measured one from the Crystallography Open Database", "space_group": "Fm-3m", "cell": {"a": 9.393}, "sites": [["Cs", "8c", 0.25, 0.25, 0.25], ["Tl", "4a", 0, 0, 0], ["Mo", "4b", 0.5, 0.5, 0.5], ["F", "24e", 0.282, 0, 0]]}}, "notes_on_the_results": {"notes": ["Another state ties with parallel spins, which are shown by convention.", "The lowest orders that were compared lie within 1 meV per magnetic atom of each other, so in this method the crystal would order only below about 10 K, if at all, unless other pairs of spins couple more strongly.", "Through its 6 F, Tl shares corners with 6 Mo. Through its 6 F, Mo shares corners with 6 Tl. That count leaves out Cs.", "The relaxed crystal is itself among the listed phases, one from the Materials Project, and the Materials Project or the COD lists a sample in its space group.", "The magnetic order is undecided, since the lowest states are too close to rank with confidence.", "The gap depends on the order: in r²SCAN+U and on the same k-points, another state, with opposed spins and no net moment, has a gap that is 0.11 eV wider.", "Occupations of the d shells' natural orbitals, out of 1 for each spin, with U = 2.7 eV on Mo: Mo, majority 0.99 × 3, 0.24 × 2 and minority 0.21 × 2, 0.09 × 3.", "The band gap is indirect, from W to a point near k = (0.49, 0, 0). Both edges of the gap belong to the majority spin. The least direct gap within one spin lies at a point near k = (0.5, 0, 0). Here k is in the reciprocal axes of the conventional cell."]}, "run_times": {"relaxation_and_ground_state": ["Our DFT code, r²SCAN+U single point, 5 runs (spin-polarised): from 8 s (10 atoms, 4×4×4 k-mesh, light settings) to 16 s (20 atoms, 32 k-points, light settings) on 4 vCPUs (AMD EPYC), summing to 62 s.", "Our DFT code, r²SCAN+U single point (20 atoms, 108 k-points, spin-polarised): 13 s on 16 vCPUs (AMD EPYC).", "Our DFT code, r²SCAN+U relaxation (10 atoms, 4×4×4 k-mesh, spin-polarised, 5 steps): 17 s on 4 vCPUs (AMD EPYC).", "Our DFT code, r²SCAN+U single point (10 atoms, 4×4×4 k-mesh, light settings): 7 s on 4 vCPUs (AMD EPYC).", "Our DFT code, r²SCAN+U single point with band energies, 3 runs (10 atoms, spin-polarised): from 12 s (3×3×3 k-mesh, bands at 12 k-points) to 18 s (6×6×6 k-mesh, bands at 20 k-points) on 4 vCPUs (AMD EPYC), summing to 46 s.", "Our DFT code, r²SCAN+U+SOC single point with band energies (10 atoms, 3×3×3 k-mesh, bands at 12 k-points): 54 s on 4 vCPUs (AMD EPYC).", "Our DFT code, r²SCAN+U+SOC single point with band energies (10 atoms, 3×3×3 k-mesh, with a search for the band edges over many further k-points): 78 s on 16 vCPUs (AMD EPYC).", "Together these used 37 vCPU-minutes."]}}